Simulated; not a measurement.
{"series": "Exchange of hydroxide, oxide or water for C₄H₆O₅, to give M(VI) with 1 × L-malate, at a net charge of −2", "what_changes": "the element M", "about": "These values are gathered from the members' own records, and the series may have further members that aren't given here. A pair of members is compared in the methods that have both. The methods disagree on it if two put it in opposite orders, each by more than any stated margin, and it's otherwise too close to tell if one is within that margin. Signs are counted likewise. A percentage is null where the mean size is within the margin. Agreement between methods doesn't show that they're right.", "quantities": [{"quantity": "log₁₀ K of exchange, with 12 outer waters", "methods_and_checks": ["Single points in def2-TZVPD and SMD water, with any CCSD(T) in a local approximation (DLPNO) and near its basis limit, on B3LYP-D4's structures and vibrations of the lowest forms that a learned potential proposed, at 25 °C. Any CCSD(T) has ωB97M-V's outer waters. All methods share their arrangements, which scatter by about 6 kJ/mol a solute, so small differences between members may be chance. We found too few measured constants of this sort to check it. As a rough guide, this is the check of our binding constants. Against 553 binding constants that were measured, or follow from measured constants, ωB97M-V's values with 12 outer waters were 2.5 powers of ten off on average (50% of their mean size), with a mean error of +1.8.", "The local approximation can err more for a metal's oxo ions than for other species. On seven such reactions it was within 0.04 eV of canonical CCSD(T) for four, and off by 1.0, 2.2 and 2.3 powers of ten for the rest, the last being for HMnO₄'s pKa with no outer waters, which it puts at −2.0 against the canonical −4.3 (about 50% off)."], "members": [{"member": "Mo", "note": "[MoO₄]²⁻ + C₄H₆O₅ ⇌ [MoO₂(C₄H₃O₅)(OH)]²⁻ + H₂O.", "ωB97M-V": 7.0, "PBE0-D3(BJ)": 4.2, "r²SCAN-D4": 4.7, "CCSD(T)": 7.4}, {"member": "W", "note": "[WO₄]²⁻ + C₄H₆O₅ ⇌ [WO₂(C₄H₃O₅)(OH)]²⁻ + H₂O.", "ωB97M-V": 7.5, "PBE0-D3(BJ)": 5.4, "r²SCAN-D4": 5.5, "CCSD(T)": 6.6}], "agreement": {"margin": 0.5, "all methods": {"on_each_member's_sign": {"agree": 2, "disagree": 0}, "on_each_pair's_order": {"agree": 0, "disagree": 1}}, "PBE0-D3(BJ) against ωB97M-V": {"on_each_member's_sign": {"agree": 2, "disagree": 0}, "on_each_pair's_order": {"agree": 0, "disagree": 0, "too_close_to_tell": 1}, "mean_difference": -2.45, "mean_absolute_difference_as_percent_of_the_mean_size": 33.8, "mean_absolute_difference_in_changes_between_members_as_percent_of_their_mean_size": null}, "r²SCAN-D4 against ωB97M-V": {"on_each_member's_sign": {"agree": 2, "disagree": 0}, "on_each_pair's_order": {"agree": 0, "disagree": 0, "too_close_to_tell": 1}, "mean_difference": -2.15, "mean_absolute_difference_as_percent_of_the_mean_size": 29.7, "mean_absolute_difference_in_changes_between_members_as_percent_of_their_mean_size": null}, "CCSD(T) against ωB97M-V": {"on_each_member's_sign": {"agree": 2, "disagree": 0}, "on_each_pair's_order": {"agree": 0, "disagree": 0, "too_close_to_tell": 1}, "mean_difference": -0.25, "mean_absolute_difference_as_percent_of_the_mean_size": 9.0, "mean_absolute_difference_in_changes_between_members_as_percent_of_their_mean_size": null}}}, {"quantity": "log₁₀ K of exchange, with no outer waters", "methods_and_checks": ["Single points in def2-TZVPD and SMD water, with any CCSD(T) in a local approximation (DLPNO) and near its basis limit, on B3LYP-D4's structures and vibrations of the lowest forms that a learned potential proposed, at 25 °C. Each species' form was chosen by ωB97M-V, allowing for outer waters, and so needn't be its lowest without them, or in another method. We found too few measured constants of this sort to check it. As a rough guide, this is the check of our binding constants. Against 553 binding constants that were measured, or follow from measured constants, ωB97M-V's values with no outer waters were 9.3 powers of ten off on average (185% of their mean size), with a mean error of +9.3.", "The local approximation can err more for a metal's oxo ions than for other species. On seven such reactions it was within 0.04 eV of canonical CCSD(T) for four, and off by 1.0, 2.2 and 2.3 powers of ten for the rest, the last being for HMnO₄'s pKa with no outer waters, which it puts at −2.0 against the canonical −4.3 (about 50% off)."], "members": [{"member": "Mo", "note": "[MoO₄]²⁻ + C₄H₆O₅ ⇌ [MoO₂(C₄H₃O₅)(OH)]²⁻ + H₂O.", "ωB97M-V": 10.6, "PBE0-D3(BJ)": 9.6, "r²SCAN-D4": 11.2, "LC-ωPBE-D3(BJ)": 11.4, "CCSD(T)": 11.0}, {"member": "W", "note": "[WO₄]²⁻ + C₄H₆O₅ ⇌ [WO₂(C₄H₃O₅)(OH)]²⁻ + H₂O.", "ωB97M-V": 14.8, "PBE0-D3(BJ)": 13.7, "r²SCAN-D4": 15.1, "LC-ωPBE-D3(BJ)": 15.8, "CCSD(T)": 13.9}], "agreement": {"margin": 0.5, "all methods": {"on_each_member's_sign": {"agree": 2, "disagree": 0}, "on_each_pair's_order": {"agree": 1, "disagree": 0}}, "PBE0-D3(BJ) against ωB97M-V": {"on_each_member's_sign": {"agree": 2, "disagree": 0}, "on_each_pair's_order": {"agree": 1, "disagree": 0}, "mean_difference": -1.05, "mean_absolute_difference_as_percent_of_the_mean_size": 8.3, "mean_absolute_difference_in_changes_between_members_as_percent_of_their_mean_size": 2.4}, "r²SCAN-D4 against ωB97M-V": {"on_each_member's_sign": {"agree": 2, "disagree": 0}, "on_each_pair's_order": {"agree": 1, "disagree": 0}, "mean_difference": 0.45, "mean_absolute_difference_as_percent_of_the_mean_size": 3.5, "mean_absolute_difference_in_changes_between_members_as_percent_of_their_mean_size": 7.1}, "LC-ωPBE-D3(BJ) against ωB97M-V": {"on_each_member's_sign": {"agree": 2, "disagree": 0}, "on_each_pair's_order": {"agree": 1, "disagree": 0}, "mean_difference": 0.9, "mean_absolute_difference_as_percent_of_the_mean_size": 7.1, "mean_absolute_difference_in_changes_between_members_as_percent_of_their_mean_size": 4.8}, "CCSD(T) against ωB97M-V": {"on_each_member's_sign": {"agree": 2, "disagree": 0}, "on_each_pair's_order": {"agree": 1, "disagree": 0}, "mean_difference": -0.25, "mean_absolute_difference_as_percent_of_the_mean_size": 5.1, "mean_absolute_difference_in_changes_between_members_as_percent_of_their_mean_size": 31.0}}}, {"quantity": "the product's shortest bond from the centre to that ligand, in Å", "methods_and_checks": ["B3LYP-D4 in C-PCM water, with no outer waters. Each species' form was chosen by ωB97M-V, allowing for outer waters, and so needn't be its lowest without them, or in another method."], "members": [{"member": "Mo", "note": "In [MoO₂(C₄H₃O₅)(OH)]²⁻.", "B3LYP-D4": 1.943}, {"member": "W", "note": "In [WO₂(C₄H₃O₅)(OH)]²⁻.", "B3LYP-D4": 1.957}]}]}